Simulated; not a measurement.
{"series": "decomposition of an adsorbed fragment, as the site changes (reaction: SiH₂* → SiH* + H*; crystal: Si; face: (001)-2×1; cover of the other sites: none; a guest atom: with one Ge atom just under the site)", "what_changes": "the site", "about": "These values are gathered from the members' own records, and the series may have further members that aren't given here. A pair of members is compared in the methods that have both. The methods disagree on it if two put it in opposite orders, each by more than any stated margin, and it's otherwise too close to tell if one is within that margin. Signs are counted likewise. A percentage is null where the mean size is within the margin. Agreement between methods doesn't show that they're right.", "quantities": [{"quantity": "the barrier from the lowest earlier minimum on the surface to the saddle, in eV", "methods_and_checks": ["Plane-wave PAW DFT on slabs in the DFT code, with no zero-point terms. A learned potential proposed the structures, r²SCAN+rVV10 converged them, and any other method is a single point on those. This sort of step missed our check against measurements. Against a barrier that we estimated from the measured lifetime of SiH₃ on Si(001) and an assumed prefactor, with zero-point terms added and the lowest of our mechanisms, r²SCAN+rVV10 was 0.34 eV too low (36% of its size). On the same structures the error was 0.34 eV (37%) in HSE06-D3(BJ), 0.53 eV (56%) in rev-vdW-DF2, 0.40 eV (43%) in RPBE. RPBE has no dispersion term, so can put a state that dispersion binds, as it does a large adsorbed molecule, far too high. The methods' agreement is therefore also counted without it."], "members": [{"member": "bridging neighbouring atoms of two dimers in one row (Si and Si)", "note": "Its own record lists a doubt.", "r²SCAN+rVV10": 1.01, "HSE06-D3(BJ)": 1.04, "rev-vdW-DF2": 0.73, "RPBE": 0.78}, {"member": "bridging the two atoms of one dimer (Si and Si)", "note": "Its own record lists a doubt.", "r²SCAN+rVV10": 1.07, "HSE06-D3(BJ)": 1.18, "rev-vdW-DF2": 0.98, "RPBE": 1.01}], "agreement": {"margin": 0.03, "all methods but RPBE": {"on_each_member's_sign": {"agree": 2, "disagree": 0}, "on_each_pair's_order": {"agree": 1, "disagree": 0}}, "all methods": {"on_each_member's_sign": {"agree": 2, "disagree": 0}, "on_each_pair's_order": {"agree": 1, "disagree": 0}}, "HSE06-D3(BJ) against r²SCAN+rVV10": {"on_each_member's_sign": {"agree": 2, "disagree": 0}, "on_each_pair's_order": {"agree": 1, "disagree": 0}, "mean_difference": 0.07, "mean_absolute_difference_as_percent_of_the_mean_size": 6.7, "mean_absolute_difference_in_changes_between_members_as_percent_of_their_mean_size": 133.3}, "rev-vdW-DF2 against r²SCAN+rVV10": {"on_each_member's_sign": {"agree": 2, "disagree": 0}, "on_each_pair's_order": {"agree": 1, "disagree": 0}, "mean_difference": -0.185, "mean_absolute_difference_as_percent_of_the_mean_size": 17.8, "mean_absolute_difference_in_changes_between_members_as_percent_of_their_mean_size": 316.7}, "RPBE against r²SCAN+rVV10": {"on_each_member's_sign": {"agree": 2, "disagree": 0}, "on_each_pair's_order": {"agree": 1, "disagree": 0}, "mean_difference": -0.145, "mean_absolute_difference_as_percent_of_the_mean_size": 13.9, "mean_absolute_difference_in_changes_between_members_as_percent_of_their_mean_size": 283.3}}}, {"quantity": "the largest rise on the whole way from the reactants to the products, any desorption included, in eV", "methods_and_checks": ["Plane-wave PAW DFT on slabs in the DFT code, with no zero-point terms. A learned potential proposed the structures, r²SCAN+rVV10 converged them, and any other method is a single point on those. This sort of step missed our check against measurements. Against a barrier that we estimated from the measured lifetime of SiH₃ on Si(001) and an assumed prefactor, with zero-point terms added and the lowest of our mechanisms, r²SCAN+rVV10 was 0.34 eV too low (36% of its size). On the same structures the error was 0.34 eV (37%) in HSE06-D3(BJ), 0.53 eV (56%) in rev-vdW-DF2, 0.40 eV (43%) in RPBE. RPBE has no dispersion term, so can put a state that dispersion binds, as it does a large adsorbed molecule, far too high. The methods' agreement is therefore also counted without it."], "members": [{"member": "bridging neighbouring atoms of two dimers in one row (Si and Si)", "note": "Its own record lists a doubt.", "r²SCAN+rVV10": 1.01, "HSE06-D3(BJ)": 1.04, "rev-vdW-DF2": 0.73, "RPBE": 0.78}, {"member": "bridging the two atoms of one dimer (Si and Si)", "note": "Its own record lists a doubt.", "r²SCAN+rVV10": 1.07, "HSE06-D3(BJ)": 1.18, "rev-vdW-DF2": 0.98, "RPBE": 1.01}], "agreement": {"margin": 0.03, "all methods but RPBE": {"on_each_member's_sign": {"agree": 2, "disagree": 0}, "on_each_pair's_order": {"agree": 1, "disagree": 0}}, "all methods": {"on_each_member's_sign": {"agree": 2, "disagree": 0}, "on_each_pair's_order": {"agree": 1, "disagree": 0}}, "HSE06-D3(BJ) against r²SCAN+rVV10": {"on_each_member's_sign": {"agree": 2, "disagree": 0}, "on_each_pair's_order": {"agree": 1, "disagree": 0}, "mean_difference": 0.07, "mean_absolute_difference_as_percent_of_the_mean_size": 6.7, "mean_absolute_difference_in_changes_between_members_as_percent_of_their_mean_size": 133.3}, "rev-vdW-DF2 against r²SCAN+rVV10": {"on_each_member's_sign": {"agree": 2, "disagree": 0}, "on_each_pair's_order": {"agree": 1, "disagree": 0}, "mean_difference": -0.185, "mean_absolute_difference_as_percent_of_the_mean_size": 17.8, "mean_absolute_difference_in_changes_between_members_as_percent_of_their_mean_size": 316.7}, "RPBE against r²SCAN+rVV10": {"on_each_member's_sign": {"agree": 2, "disagree": 0}, "on_each_pair's_order": {"agree": 1, "disagree": 0}, "mean_difference": -0.145, "mean_absolute_difference_as_percent_of_the_mean_size": 13.9, "mean_absolute_difference_in_changes_between_members_as_percent_of_their_mean_size": 283.3}}}, {"quantity": "the reaction energy, in eV", "methods_and_checks": ["Plane-wave PAW DFT on slabs in the DFT code, with no zero-point terms. A learned potential proposed the structures, r²SCAN+rVV10 converged them, and any other method is a single point on those. This sort of step missed our check against measurements. Against a barrier that we estimated from the measured lifetime of SiH₃ on Si(001) and an assumed prefactor, with zero-point terms added and the lowest of our mechanisms, r²SCAN+rVV10 was 0.34 eV too low (36% of its size). On the same structures the error was 0.34 eV (37%) in HSE06-D3(BJ), 0.53 eV (56%) in rev-vdW-DF2, 0.40 eV (43%) in RPBE. RPBE has no dispersion term, so can put a state that dispersion binds, as it does a large adsorbed molecule, far too high. The methods' agreement is therefore also counted without it."], "members": [{"member": "bridging neighbouring atoms of two dimers in one row (Si and Si)", "note": "Its own record lists a doubt.", "r²SCAN+rVV10": -0.44, "HSE06-D3(BJ)": -0.42, "rev-vdW-DF2": -0.59, "RPBE": -0.48}, {"member": "bridging the two atoms of one dimer (Si and Si)", "note": "Its own record lists a doubt.", "r²SCAN+rVV10": 0.06, "HSE06-D3(BJ)": 0.13, "rev-vdW-DF2": 0.16, "RPBE": 0.2}], "agreement": {"margin": 0.03, "all methods but RPBE": {"on_each_member's_sign": {"agree": 2, "disagree": 0}, "on_each_pair's_order": {"agree": 1, "disagree": 0}}, "all methods": {"on_each_member's_sign": {"agree": 2, "disagree": 0}, "on_each_pair's_order": {"agree": 1, "disagree": 0}}, "HSE06-D3(BJ) against r²SCAN+rVV10": {"on_each_member's_sign": {"agree": 2, "disagree": 0}, "on_each_pair's_order": {"agree": 1, "disagree": 0}, "mean_difference": 0.045, "mean_absolute_difference_as_percent_of_the_mean_size": 18.0, "mean_absolute_difference_in_changes_between_members_as_percent_of_their_mean_size": 10.0}, "rev-vdW-DF2 against r²SCAN+rVV10": {"on_each_member's_sign": {"agree": 2, "disagree": 0}, "on_each_pair's_order": {"agree": 1, "disagree": 0}, "mean_difference": -0.025, "mean_absolute_difference_as_percent_of_the_mean_size": 50.0, "mean_absolute_difference_in_changes_between_members_as_percent_of_their_mean_size": 50.0}, "RPBE against r²SCAN+rVV10": {"on_each_member's_sign": {"agree": 2, "disagree": 0}, "on_each_pair's_order": {"agree": 1, "disagree": 0}, "mean_difference": 0.05, "mean_absolute_difference_as_percent_of_the_mean_size": 36.0, "mean_absolute_difference_in_changes_between_members_as_percent_of_their_mean_size": 36.0}}}]}